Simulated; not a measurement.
{"formula": "Bi2Te2BrCl", "space_group": "P3m1", "property": "effective masses", "method": {"name": "r²SCAN+rVV10 without spin–orbit coupling or phonons, as the bare bands' conductivity masses, averaged over each edge's carriers at 300 K", "program": "The DFT code and BoltzTraP2 26.3.1", "known_error": "In our tests on two lead chalcogenides, of whose gaps spin–orbit coupling takes much, masses without it were about four times the measured ones or more."}, "notes": ["A carrier's mass is the harmonic mean over directions.", "The distance to the next band is the least at one k-point, among the states within 0.1 eV of the edge.", "Coordinates of k are in the reciprocal axes of the conventional cell.", "The remaining notes are on the crystal's structure and ground state.", "The ground state's two gaps alone don't show whether spin–orbit coupling has inverted the bands.", "Without spin–orbit coupling, the gap in r²SCAN+rVV10 of a compound of Pb, Bi or Po can be far wider than the real one, as it is in PbTe and Bi₂Te₃.", "With spin–orbit coupling a gap in r²SCAN+rVV10 is usually too narrow, unless the bands are inverted, so it needn't be nearer the real one than the gap without."], "caution": "Some of these results are doubtful; see the notes after them.", "structure": {"cell": {"a": 4.269, "c": 12.949}, "sites": [["Bi", "1a", 0, 0, 0], ["Bi", "1b", "1/3", "2/3", 0.486], ["Te", "1a", 0, 0, 0.3516], ["Te", "1b", "1/3", "2/3", 0.8655], ["Br", "1c", "2/3", "1/3", 0.6312], ["Cl", "1c", "2/3", "1/3", 0.1282]], "relaxed_in": "r²SCAN+rVV10", "starting_structure": "a calculated one from the Open Quantum Materials Database"}, "values": {"electron_mass_mₑ": 0.23, "electron_masses_by_direction_mₑ": {"in the ab plane": 0.17, "along c": 0.96}, "electron_density_of_states_mass_mₑ": 0.28, "effective_density_of_conduction_states_at_300_K_per_cm3": 3.8e+18, "conduction_bottom_at": "Γ", "distance_to_the_next_conduction_band_eV": 0.23, "hole_mass_mₑ": 0.9, "hole_masses_by_direction_mₑ": {"in the ab plane": 1.1, "along c": 0.65}, "hole_density_of_states_mass_mₑ": 1.7, "effective_density_of_valence_states_at_300_K_per_cm3": 5.6e+19, "valence_top_at": "near k = (0.04, 0.02, 0)", "distance_to_the_next_valence_band_eV": 0.44}, "ground_state": {"method": "r²SCAN+rVV10", "program": "dft", "energy_above_hull_meV_per_atom": 0, "magnetic_order": "none"}, "notes_on_the_results": {"notes": ["Spin–orbit coupling, which is left out, takes much of HSE06's gap, so the real masses may be far from these, and even several times lighter."]}, "run_times": {"this_property": ["r²SCAN+rVV10 single point with band energies, 4 runs (6 atoms, 54 k-points): from 6 s (bands at 1 k-point) to 21 s (bands at 50 k-points) on 4 vCPUs, summing to 62 s.", "r²SCAN+rVV10 single point with band energies, 3 runs (6 atoms, 54 k-points): from 7 s (bands at 132 k-points) to 11 s (bands at 320 k-points) on 16 vCPUs (AMD EPYC), summing to 27 s.", "BoltzTraP2, band interpolation and Boltzmann transport (6 atoms, 4 bands, 305 irreducible k-points): 28 s on 4 vCPUs (Intel Xeon).", "Together these used 13 vCPU-minutes."]}}